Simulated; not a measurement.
{"step": "Ti(N(CH3)2)3(Cp)* → Ti(N(CH3)2)3* + (Cp)*", "covered_by": "CH3*, 14 in the cell, or 7.7 a nm²", "abbreviations": {"Cp": "cyclopentadienyl, C5H5"}, "face": "C54-TiSi₂(111)", "about": "Part of a network of reactions for the thermal atomic layer deposition of TiSi2 on itself. The slab was cut from the crystal at rev-vdW-DF2's lattice (a = 4.805, b = 8.267, c = 8.541 Å), and is 6.9 Å thick, with its lowest 42% of atoms held and Si outermost. In rev-vdW-DF2 it had the lowest surface energy of 26 endings of 9 low-index faces that aren't polar, each in its smallest cell, at chemical potentials midway between those of the film's equilibria with its two neighbouring solids. In rev-vdW-DF2's tests of this slab with Cl, CO and an adatom, a finer k-mesh than the energies' moved an energy of adsorption by up to 0.01 eV (1.1%), a wider cell (where the site was the same) by 0.006 eV (0.5%), and more held layers by 0.04 eV (3.5%), where the percentages are of those energies' mean size. The film is taken to be this form of the crystal, though it may grow in another, or be amorphous.", "method": "Plane-wave PAW DFT in our DFT code. rev-vdW-DF2 made the structures and vibrations, from starts that learned potentials proposed, and r²SCAN+rVV10, optB88-vdW and RPBE are single points on those structures. optB88-vdW is close kin to rev-vdW-DF2, so their agreement shows little. RPBE has no dispersion, so it binds large fragments too weakly, to the slab and to each other. A star marks what is adsorbed. Energies are electronic, with no zero-point energy unless they say so. PET-MAD ran with D3 dispersion. The slab is Ti32Si64, with its lowest 40 atoms held, in a cell of 1.82 nm² by 30 Å, with a dipole correction. Its k-mesh is 2×2 shifted for structures and 2×2 shifted for energies, which are extrapolated from a Gaussian smearing of 0.2 eV. Each energy had a search for lower electronic states. rev-vdW-DF2's also tested for a magnet, and the other methods have spin only where it found one. In a bond or a structure the slab's atoms are marked (s) and the layer's (l), and z is from the slab's highest atom under the layer alone. Atoms count as bonded within 1.22 times the sum of their covalent radii plus 0.1 Å, and hollows of different stacking aren't told apart. Wavenumbers are with the slab held still, so by the reduced mass the stretch of a bond to one of its atoms is too low, by up to about half where that atom is much the lighter. The layer is held still too, so the stretch of a heavy atom's bond to one of its light atoms can be several times too low. The layer's copies are spectators, and whatever the equation names is added to them. Every structure has that same count, which stay whole on the slab but are arranged anew, and its energy is taken against the layer alone, as its own search arranged it, which needn't be the lowest way. What is added can squeeze the spectators into the rest of a small cell, which can cost more than on a wide face at this coverage. Only a metal atom that is added, bare or in a complex, may bond to spectators, and not if one of its ligands is their like. Any other bond to one counts as another species, and so as another step. Whether such a layer would form, or last at a process's temperature, isn't tested here. Each reactant and product is at its lowest found, in a cell of its own with the whole layer. But Ti(N(CH3)2)3(Cp)* was sought by landing the free molecule, so a lower form may lie behind a barrier. A path may pass through such a form, and the values still count from the given one.", "the_layer_alone_in_rev-vdW-DF2": {"copies_by_their_bonds": {"C to 1 Si": 12, "C to 1 Si; H to 1 Ti": 2}, "it_rebuilds_the_face": "It moves atoms of the slab by up to about 0.9 Å."}, "search": "The learned potential PET-MAD began 32 scans, tried tops in 160 further arrangements of the spectators, and refined the lowest. DFT tried 2 of its lowest paths, and a lower one may exist. Moves between sites, of the spectators too, are taken to be faster than the step.", "known_errors": ["Against 15 barriers of small molecules on Ru, Rh, Ir and NiAl, derived from measurements (three are those of functionals that match molecular beams, one of them RPBE), the mean absolute error was 0.41 eV (46% of the mean size) in rev-vdW-DF2, 0.50 (55%) in r²SCAN+rVV10, 0.35 (39%) in optB88-vdW and 0.16 (18%) in RPBE. On average rev-vdW-DF2 put the 7 from the gas 0.56 eV (77%) too low, the 5 splittings on the surface 0.29 eV (31%) too low and the 3 recombinations 0.28 eV (22%) too high. In rev-vdW-DF2, 29 differences between them of over 0.2 eV (0.87 on average) were 58% off, and 86% had the right sign. So rev-vdW-DF2 missed our pass mark (0.2 eV and 25%, with differences under 50% off and 85% right in sign). RPBE met it. Trends between faces are barely tested. No measured case had a halogen, a precursor or a large ligand, or was on Mo or a silicide.", "In all 26 whole reactions that were checked against tabulated enthalpies (of metal halides, carbonyls and RuO₄), all four methods put the way from the gaseous precursor to the film too far uphill, by a mean 1.6 to 1.9 eV a molecule (47% to 57% of the mean size). Their spread doesn't show this error, and how it's shared among the steps is unknown.", "That check is of clean faces. Among spectators only two values were checked, water's binding among O on Ru and CO's barrier to burning among O on Rh (with 0.44 of a layer, against the measured 0.5), and the mean absolute error was 0.18 eV (20% of the mean size) in rev-vdW-DF2, 0.33 (37%) in r²SCAN+rVV10, 0.18 (21%) in optB88-vdW and 0.27 (30%) in RPBE. These are too few for a pass.", "A lower arrangement may exist. A fragment that is no step's reactant has seldom had such a start.", "Of 161 random states and tops on covered faces, a search twice as long from another seed found one lower by over 0.1 eV for 29 (18%), by 1.12 eV at most, and only a higher one for 25. It found one for 1 of the 2 that had none.", "In 14 random cases with no spin in the narrower cells, VASP's r²SCAN+rVV10 gave the saddles' heights over their two ends within 0.008 eV of this program's on average (1.0% of their mean size), and 0.04 eV at worst."], "outcome": "On the lowest proposed path DFT couldn't converge this step's saddle, so the barrier is only an estimate, which may be too high or too low. The top is no stationary point: DFT relaxed it with its reacting coordinates held where PET-MAD's path was highest, and with springs on any other bond within the adsorbate that was about to part. Its distances from the slab were held too, as a first relaxation slid away from that point or was otherwise unsound. ", "top_above_the_reactants_eV": {"clean": {"rev-vdW-DF2": 1.17, "r²SCAN+rVV10": 1.27, "optB88-vdW": 1.17, "RPBE": 1.32}}, "top_above_the_free_molecule_eV": {"clean": {"rev-vdW-DF2": -0.07, "r²SCAN+rVV10": -0.09, "optB88-vdW": -0.21, "RPBE": 1.8}}, "in_rev-vdW-DF2": {"apart": {"Ti(N(CH3)2)3(Cp)*": "it lies clear of the slab"}, "at_the_top": {"bonds_to_the_slab_Å": "none, and the nearest contact is 3.20 Å", "own_bonds_Å": {"Ti1–N6": 1.88, "C2–N6": 1.45, "N6–C7": 1.45, "Ti1–N15": 1.9, "C11–N15": 1.45, "N15–C16": 1.45, "Ti1–N24": 1.87, "C20–N24": 1.46, "N24–C25": 1.45, "C29–C31": 1.43, "C31–C33": 1.42, "C33–C35": 1.41, "C29–C37": 1.41, "C35–C37": 1.42}, "bader_charge_e": 0.03, "bader_charges_e": {"Ti1": 1.85, "C2": 0.32, "N6": -1.09, "C7": 0.35, "C11": 0.33, "N15": -1.1, "C16": 0.35, "C20": 0.3, "N24": -1.1, "C25": 0.35, "C29": -0.14, "C31": -0.18, "C33": -0.11, "C35": -0.09, "C37": -0.1}, "work_function_eV": {"the_layer_alone": 3.83, "with_it": 3.42}, "wavenumbers_cm-1": "33i 30 33 46 52 66 71 78 81 90 94 103 123 130 133 150 163 174 180 182 188 192 198 204 269 278 279 310 322 331 350 356 360 560 582 595 599 603 676 695 705 794 821 830 831 936 939 948 994 1013 1031 1037 1038 1038 1049 1051 1054 1055 1100 1103 1104 1122 1138 1142 1146 1235 1236 1239 1247 1327 1343 1379 1383 1385 1401 1405 1406 1409 1412 1413 1418 1427 1429 1430 1432 1435 1437 1440 1451 1453 1459 2867 2871 2875 2877 2880 2884 2906 2911 2913 2926 2932 2935 2970 2985 2989 3036 3043 3054 3084 3096 3106 3115 3129", "to_the_nearest_spectators_Å": ["H12–H(l) 2.00", "H32–H(l) 2.04", "H34–H(l) 2.26"]}}, "notes": ["Ti(N(CH3)2)3(Cp)* is bound differently on the clean face (N to 1 Si), so the two faces' values are of unlike states.", "The two faces' tops are bound in unlike ways, so their difference includes a change of path.", "In RPBE the reactant lies above the free molecule at this structure, so barriers and rates from that state mean little there."], "doubts": ["Some of these results are doubtful; see the notes after them."], "notes_on_the_results": {"doubts": ["Ti(N(CH3)2)3(Cp)*, with the layer, moves an atom of the slab by about 0.87 Å, so it doesn't simply lie on the face as that was cut.", "In rev-vdW-DF2 1 of 4 starts of Ti(N(CH3)2)3(Cp)* didn't stay as they were. The lowest of those moved an atom of the surface by 1.9 Å, 0.11 eV below the given state, which may be short-lived.", "The top, with the layer, moves an atom of the slab by about 0.91 Å, so it doesn't simply lie on the face as that was cut."]}, "run_times": ["a search for a fragment's layers with the learned potential PET-MAD (224 atoms): 9,991 s on 16 vCPUs (Intel Xeon).", "anneals by molecular dynamics, and relaxations with a learned potential, and not DFT (152 atoms): 114 s on one shared H100.", "relaxations with a learned potential, and not DFT (152 atoms): 2 s on one shared H100.", "rev-vdW-DF2 relaxation of a slab in our DFT code, 4 runs (152 atoms): 168 to 230 s each on 16 vCPUs (AMD EPYC, Intel Xeon).", "rev-vdW-DF2 single point on a slab in our DFT code, with a search for lower electronic states, 4 runs (152 to 190 atoms): 41 to 846 s each on 16 vCPUs (AMD EPYC, Intel Xeon).", "a search for a fragment's poses with the learned potential PET-MAD (134 atoms): 1,696 s on 16 vCPUs (AMD EPYC).", "a search for a step's saddles with the learned potential PET-MAD, 2 runs (134 to 190 atoms): 4,069 to 10,374 s each on 16 vCPUs (AMD EPYC, Intel Xeon).", "a search for a fragment's poses among spectators with the learned potential PET-MAD (190 atoms): 2,987 s on 16 vCPUs (Intel Xeon).", "rev-vdW-DF2 search for a saddle and its ends in our DFT code, with the learned potential PET-MAD choosing the steps, 2 runs (190 atoms): 7,438 to 10,192 s each on 16 vCPUs (Intel Xeon).", "r²SCAN+rVV10 single point on a slab in our DFT code, with a search for lower electronic states, 2 runs (152 to 190 atoms): 154 to 190 s each on 16 vCPUs (AMD EPYC).", "optB88-vdW single point on a slab in our DFT code, with a search for lower electronic states, 2 runs (152 to 190 atoms): 95 to 118 s each on 16 vCPUs (Intel Xeon).", "RPBE single point on a slab in our DFT code, with a search for lower electronic states, 2 runs (152 to 190 atoms): 43 to 78 s each on 16 vCPUs (AMD EPYC, Intel Xeon).", "rev-vdW-DF2 relaxation of a held top in our DFT code, with the learned potential PET-MAD choosing the steps (190 atoms): 241 s on 16 vCPUs (Intel Xeon).", "rev-vdW-DF2 force constants of an adsorbate by finite differences in our DFT code, 7 runs (190 atoms): 1,020 to 1,773 s each on 16 vCPUs (AMD EPYC, Intel Xeon)."]}